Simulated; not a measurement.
{"material": "amorphous Hf₀.₈Zr₀.₂O₁.₂₂N₀.₅₂ on GaN", "family": "amorphous insulators on GaN and silicon carbide", "design": {"channel": "GaN", "host": "Hf", "guest": "Zr", "share": 0.2, "nitrogen": 0.3}, "what": "one periodic stack of amorphous Hf₀.₈Zr₀.₂O₁.₂₂N₀.₅₂ and GaN(0001), with two interfaces", "formula": "Ga120Hf32Zr8H18N144O53", "method": "Quenched from the melt with the learned potential PET-MAD, and partly relaxed in r²SCAN with the channel's inner planes held. The barriers use this stack's line-up, HSE06 edges for the channel, and dielectric-dependent PBE0 edges for the vibrating glass. The channel is two mirrored halves, whose backs are capped with hydrogen and face each other across a gap.", "check_against_measurements": {"summary": "Barriers for holes were compared with 18 photoemission values from three groups, mostly of simple oxides on GaN. A change of insulator within one group's values was 0.63 eV off, against 1.03 eV for predicting no change, but among the metal oxides alone it was hardly better than predicting no change. Barriers for electrons failed the same check (1.6 eV off, no better than no change), and oxynitrides, the interface's own dipole and the other properties are unchecked.", "properties": {"barrier for holes": {"bar": "missed, with an error in a change of 0.63 eV, where 0.5 was allowed and predicting no change gives 1.03", "least_change_taken_as_resolved": "0.65 eV"}}, "failed": {"barrier for electrons": "an error in a change of 1.63 eV, against a bar of 0.50 and 1.60 for predicting no change"}}, "known_limit": "Against 12 measured cases on GaN and SiC, ten of this method's conduction edges were within about 0.8 eV, as often high as low. MgO's was about 3 eV too low, and that of an oxide of Al and Ti 1.5 eV too high. So a change in the barrier for electrons between insulators was no better than predicting none.", "caveats": ["By our own rule, a cell is partly crystallised if its cations' strongest Bragg peak is over half a perfect crystal's. Glassy ones have 0.15 to 0.4 of it, and some lie between.", "The hybrid's gaps of these glasses can miss those of real films by about 2 eV either way. Silica's is 9.9 eV against a measured 8.9 (Afanas'ev and Stesmans, 2000), and MgO's barriers on GaN are 2.3 eV for holes and 0.1 for electrons, against a measured 1.2 and 2.8 (Supardan and colleagues, 2019)."], "against_photoemission": "This very pair wasn't compared. In the check's HfO₂ on GaN, the barrier for holes is 0.31 eV above the median of 2 series of measurements (whose values span 1.3 eV). Nitrogen moves the valence edge, and this design may miss by another amount.", "quench_ps": 13.8, "partly_crystallised": false, "strongest_bragg_peak_of_the_cations": 0.426, "barriers_ev": {"electrons": 0.527, "holes": 0.637}, "r2scan_gap_at_one_k_point_ev": 2.207, "largest_force_left_ev_angstrom": 0.072, "structure_from_learned_potential": {"lattice_angstrom": [[9.567, 5.524, 0.0], [-9.567, 5.524, 0.0], [0.0, 0.0, 44.404]], "sites_fractional": [["Ga", 0.9937, 0.4976, 0.6326], ["Ga", 0.1618, 0.8308, 0.6341], ["Ga", 0.9961, 0.995, 0.6315], ["Ga", 0.1614, 0.3328, 0.6307], ["Ga", 0.3264, 0.6611, 0.6316], ["Ga", 0.3317, 0.1643, 0.6321], ["Ga", 0.496, 0.4994, 0.6319], ["Ga", 0.6625, 0.8305, 0.6303], ["Ga", 0.4918, 0.9928, 0.6323], ["Ga", 0.662, 0.3348, 0.6316], ["Ga", 0.8306, 0.6654, 0.6329], ["Ga", 0.8317, 0.1646, 0.632], ["N", 0.1606, 0.6639, 0.6186], ["N", 0.3287, 0.9966, 0.6175], ["N", 0.1633, 0.1649, 0.618], ["N", 0.3286, 0.4968, 0.6172], ["N", 0.4946, 0.8292, 0.6171], ["N", 0.4955, 0.3319, 0.617], ["N", 0.6642, 0.665, 0.6176], ["N", 0.8304, 0.9981, 0.6172], ["N", 0.6617, 0.1634, 0.6187], ["N", 0.8296, 0.4984, 0.6172], ["N", 0.9974, 0.8308, 0.6172], ["N", 0.995, 0.3324, 0.6173], ["Ga", 0.1655, 0.6666, 0.574], ["Ga", 0.3324, 0.9993, 0.5737], ["Ga", 0.1664, 0.1662, 0.5736], ["Ga", 0.3331, 0.4998, 0.5732], ["Ga", 0.4992, 0.8331, 0.5732], ["Ga", 0.4994, 0.333, 0.5733], ["Ga", 0.6669, 0.6663, 0.5735], ["Ga", 0.8333, 0.9999, 0.5732], ["Ga", 0.6658, 0.1662, 0.574], ["Ga", 0.833, 0.4999, 0.5735], ["Ga", 0.0, 0.8327, 0.5736], ["Ga", 0.9992, 0.3335, 0.5733], ["N", 0.0, 0.5, 0.559], ["N", 0.1667, 0.8333, 0.559], ["N", 0.0, 0.0, 0.559], ["N", 0.1667, 0.3333, 0.559], ["N", 0.3333, 0.6667, 0.559], ["N", 0.3333, 0.1667, 0.559], ["N", 0.5, 0.5, 0.559], ["N", 0.6667, 0.8333, 0.559], ["N", 0.5, 0.0, 0.559], ["N", 0.6667, 0.3333, 0.559], ["N", 0.8333, 0.6667, 0.559], ["N", 0.8333, 0.1667, 0.559], ["Ga", 0.0, 0.5, 0.5149], ["Ga", 0.1667, 0.8333, 0.5149], ["Ga", 0.0, 0.0, 0.5149], ["Ga", 0.1667, 0.3333, 0.5149], ["Ga", 0.3333, 0.6667, 0.5149], ["Ga", 0.3333, 0.1667, 0.5149], ["Ga", 0.5, 0.5, 0.5149], ["Ga", 0.6667, 0.8333, 0.5149], ["Ga", 0.5, 0.0, 0.5149], ["Ga", 0.6667, 0.3333, 0.5149], ["Ga", 0.8333, 0.6667, 0.5149], ["Ga", 0.8333, 0.1667, 0.5149], ["N", 0.1667, 0.6667, 0.5005], ["N", 0.3333, 1.0, 0.5005], ["N", 0.1667, 0.1667, 0.5005], ["N", 0.3333, 0.5, 0.5005], ["N", 0.5, 0.8333, 0.5005], ["N", 0.5, 0.3333, 0.5005], ["N", 0.6667, 0.6667, 0.5005], ["N", 0.8333, 1.0, 0.5005], ["N", 0.6667, 0.1667, 0.5005], ["N", 0.8333, 0.5, 0.5005], ["N", 0.0, 0.8333, 0.5005], ["N", 1.0, 0.3333, 0.5005], ["Ga", 0.1667, 0.6667, 0.4564], ["Ga", 0.3333, 1.0, 0.4564], ["Ga", 0.1667, 0.1667, 0.4564], ["Ga", 0.3333, 0.5, 0.4564], ["Ga", 0.5, 0.8333, 0.4564], ["Ga", 0.5, 0.3333, 0.4564], ["Ga", 0.6667, 0.6667, 0.4564], ["Ga", 0.8333, 1.0, 0.4564], ["Ga", 0.6667, 0.1667, 0.4564], ["Ga", 0.8333, 0.5, 0.4564], ["Ga", 0.0, 0.8333, 0.4564], ["Ga", 1.0, 0.3333, 0.4564], ["N", 0.0, 0.5, 0.442], ["N", 0.1667, 0.8333, 0.442], ["N", 0.0, 0.0, 0.442], ["N", 0.1667, 0.3333, 0.442], ["N", 0.3333, 0.6667, 0.442], ["N", 0.3333, 0.1667, 0.442], ["N", 0.5, 0.5, 0.442], ["N", 0.6667, 0.8333, 0.442], ["N", 0.5, 0.0, 0.442], ["N", 0.6667, 0.3333, 0.442], ["N", 0.8333, 0.6667, 0.442], ["N", 0.8333, 0.1667, 0.442], ["Ga", 0.0, 0.5, 0.3979], ["Ga", 0.1667, 0.8333, 0.3979], ["Ga", 0.0, 0.0, 0.3979], ["Ga", 0.1667, 0.3333, 0.3979], ["Ga", 0.3333, 0.6667, 0.3979], ["Ga", 0.3333, 0.1667, 0.3979], ["Ga", 0.5, 0.5, 0.3979], ["Ga", 0.6667, 0.8333, 0.3979], ["Ga", 0.5, 0.0, 0.3979], ["Ga", 0.6667, 0.3333, 0.3979], ["Ga", 0.8333, 0.6667, 0.3979], ["Ga", 0.8333, 0.1667, 0.3979], ["N", 0.1667, 0.6667, 0.3835], ["N", 0.3333, 1.0, 0.3835], ["N", 0.1667, 0.1667, 0.3835], ["N", 0.3333, 0.5, 0.3835], ["N", 0.5, 0.8333, 0.3835], ["N", 0.5, 0.3333, 0.3835], ["N", 0.6667, 0.6667, 0.3835], ["N", 0.8333, 1.0, 0.3835], ["N", 0.6667, 0.1667, 0.3835], ["N", 0.8333, 0.5, 0.3835], ["N", 0.0, 0.8333, 0.3835], ["N", 1.0, 0.3333, 0.3835], ["H", 0.3333, 1.0, 0.3605], ["H", 0.1667, 0.1667, 0.3605], ["H", 0.3333, 0.5, 0.3605], ["H", 0.5, 0.8333, 0.3605], ["H", 0.6667, 0.6667, 0.3605], ["H", 0.6667, 0.1667, 0.3605], ["H", 0.8333, 0.5, 0.3605], ["H", 0.0, 0.8333, 0.3605], ["H", 1.0, 0.3333, 0.3605], ["Ga", 1.0, 0.5002, 0.9998], ["Ga", 0.1668, 0.8327, 0.002], ["Ga", 0.0018, 0.0013, 0.0012], ["Ga", 0.1692, 0.3343, 0.9985], ["Ga", 0.3381, 0.667, 0.9985], ["Ga", 0.3347, 0.1686, 0.0017], ["Ga", 0.5013, 0.4994, 0.0002], ["Ga", 0.6664, 0.8322, 0.0001], ["Ga", 0.5022, 0.0004, 0.9996], ["Ga", 0.6678, 0.3343, 0.0022], ["Ga", 0.8333, 0.666, 0.001], ["Ga", 0.8329, 0.1668, 0.0011], ["N", 0.1704, 0.6662, 0.0138], ["N", 0.3356, 0.0007, 0.0141], ["N", 0.1674, 0.1688, 0.0151], ["N", 0.3345, 0.4998, 0.014], ["N", 0.5002, 0.8323, 0.0143], ["N", 0.5008, 0.3346, 0.015], ["N", 0.666, 0.6664, 0.0143], ["N", 0.8328, 0.9992, 0.0139], ["N", 0.6673, 0.1657, 0.0152], ["N", 0.8355, 0.501, 0.0156], ["N", 0.0002, 0.8347, 0.0153], ["N", 0.0013, 0.3329, 0.014], ["Ga", 0.1674, 0.6661, 0.0582], ["Ga", 0.3343, 0.0003, 0.0585], ["Ga", 0.1667, 0.1674, 0.0587], ["Ga", 0.3333, 0.5, 0.058], ["Ga", 0.4994, 0.8327, 0.0582], ["Ga", 0.5002, 0.3339, 0.0588], ["Ga", 0.6665, 0.6664, 0.0584], ["Ga", 0.8329, 0.9997, 0.0585], ["Ga", 0.6667, 0.1662, 0.0588], ["Ga", 0.8342, 0.5002, 0.0589], ["Ga", 0.9997, 0.8335, 0.0589], ["Ga", 0.0006, 0.3333, 0.0581], ["N", 0.0, 0.5, 0.0729], ["N", 0.1667, 0.8333, 0.0729], ["N", 0.0, 0.0, 0.0729], ["N", 0.1667, 0.3333, 0.0729], ["N", 0.3333, 0.6667, 0.0729], ["N", 0.3333, 0.1667, 0.0729], ["N", 0.5, 0.5, 0.0729], ["N", 0.6667, 0.8333, 0.0729], ["N", 0.5, 0.0, 0.0729], ["N", 0.6667, 0.3333, 0.0729], ["N", 0.8333, 0.6667, 0.0729], ["N", 0.8333, 0.1667, 0.0729], ["Ga", 0.0, 0.5, 0.117], ["Ga", 0.1667, 0.8333, 0.117], ["Ga", 0.0, 0.0, 0.117], ["Ga", 0.1667, 0.3333, 0.117], ["Ga", 0.3333, 0.6667, 0.117], ["Ga", 0.3333, 0.1667, 0.117], ["Ga", 0.5, 0.5, 0.117], ["Ga", 0.6667, 0.8333, 0.117], ["Ga", 0.5, 0.0, 0.117], ["Ga", 0.6667, 0.3333, 0.117], ["Ga", 0.8333, 0.6667, 0.117], ["Ga", 0.8333, 0.1667, 0.117], ["N", 0.1667, 0.6667, 0.1314], ["N", 0.3333, 1.0, 0.1314], ["N", 0.1667, 0.1667, 0.1314], ["N", 0.3333, 0.5, 0.1314], ["N", 0.5, 0.8333, 0.1314], ["N", 0.5, 0.3333, 0.1314], ["N", 0.6667, 0.6667, 0.1314], ["N", 0.8333, 1.0, 0.1314], ["N", 0.6667, 0.1667, 0.1314], ["N", 0.8333, 0.5, 0.1314], ["N", 0.0, 0.8333, 0.1314], ["N", 1.0, 0.3333, 0.1314], ["Ga", 0.1667, 0.6667, 0.1755], ["Ga", 0.3333, 1.0, 0.1755], ["Ga", 0.1667, 0.1667, 0.1755], ["Ga", 0.3333, 0.5, 0.1755], ["Ga", 0.5, 0.8333, 0.1755], ["Ga", 0.5, 0.3333, 0.1755], ["Ga", 0.6667, 0.6667, 0.1755], ["Ga", 0.8333, 1.0, 0.1755], ["Ga", 0.6667, 0.1667, 0.1755], ["Ga", 0.8333, 0.5, 0.1755], ["Ga", 0.0, 0.8333, 0.1755], ["Ga", 1.0, 0.3333, 0.1755], ["N", 0.0, 0.5, 0.1899], ["N", 0.1667, 0.8333, 0.1899], ["N", 0.0, 0.0, 0.1899], ["N", 0.1667, 0.3333, 0.1899], ["N", 0.3333, 0.6667, 0.1899], ["N", 0.3333, 0.1667, 0.1899], ["N", 0.5, 0.5, 0.1899], ["N", 0.6667, 0.8333, 0.1899], ["N", 0.5, 0.0, 0.1899], ["N", 0.6667, 0.3333, 0.1899], ["N", 0.8333, 0.6667, 0.1899], ["N", 0.8333, 0.1667, 0.1899], ["Ga", 0.0, 0.5, 0.234], ["Ga", 0.1667, 0.8333, 0.234], ["Ga", 0.0, 0.0, 0.234], ["Ga", 0.1667, 0.3333, 0.234], ["Ga", 0.3333, 0.6667, 0.234], ["Ga", 0.3333, 0.1667, 0.234], ["Ga", 0.5, 0.5, 0.234], ["Ga", 0.6667, 0.8333, 0.234], ["Ga", 0.5, 0.0, 0.234], ["Ga", 0.6667, 0.3333, 0.234], ["Ga", 0.8333, 0.6667, 0.234], ["Ga", 0.8333, 0.1667, 0.234], ["N", 0.1667, 0.6667, 0.2484], ["N", 0.3333, 1.0, 0.2484], ["N", 0.1667, 0.1667, 0.2484], ["N", 0.3333, 0.5, 0.2484], ["N", 0.5, 0.8333, 0.2484], ["N", 0.5, 0.3333, 0.2484], ["N", 0.6667, 0.6667, 0.2484], ["N", 0.8333, 1.0, 0.2484], ["N", 0.6667, 0.1667, 0.2484], ["N", 0.8333, 0.5, 0.2484], ["N", 0.0, 0.8333, 0.2484], ["N", 1.0, 0.3333, 0.2484], ["H", 0.3333, 1.0, 0.2713], ["H", 0.1667, 0.1667, 0.2713], ["H", 0.3333, 0.5, 0.2713], ["H", 0.5, 0.8333, 0.2713], ["H", 0.6667, 0.6667, 0.2713], ["H", 0.6667, 0.1667, 0.2713], ["H", 0.8333, 0.5, 0.2713], ["H", 0.0, 0.8333, 0.2713], ["H", 1.0, 0.3333, 0.2713], ["O", 0.158, 0.0179, 0.7269], ["N", 0.0319, 0.8436, 0.9044], ["Hf", 0.4785, 0.7944, 0.6961], ["O", 0.6878, 0.6582, 0.9022], ["Hf", 0.9884, 0.6749, 0.9352], ["O", 0.6604, 0.9899, 0.7269], ["O", 0.4244, 0.9273, 0.8692], ["Hf", 0.9911, 0.5241, 0.8702], ["O", 0.9738, 0.4738, 0.6756], ["O", 0.7293, 0.837, 0.8451], ["Zr", 0.1759, 0.5116, 0.9306], ["N", 0.1419, 0.651, 0.9036], ["O", 0.6889, 0.0768, 0.846], ["O", 0.4835, 0.1507, 0.8285], ["Hf", 0.4907, 0.1359, 0.8769], ["O", 0.8442, 0.5004, 0.905], ["O", 0.1522, 0.5035, 0.7312], ["O", 0.8263, 0.8279, 0.7266], ["N", 0.3034, 0.3168, 0.7268], ["Hf", 0.6735, 0.6624, 0.7493], ["Hf", 0.2918, 0.0194, 0.8056], ["O", 0.4019, 0.677, 0.8493], ["N", 0.9018, 0.3532, 0.8427], ["Zr", 0.8199, 0.3393, 0.9353], ["Hf", 0.2703, 0.6916, 0.8169], ["O", 0.6618, 0.3133, 0.8611], ["Hf", 0.5654, 0.8679, 0.8536], ["O", 0.6577, 0.8278, 0.9576], ["O", 0.3321, 0.6552, 0.6729], ["Hf", 0.997, 0.3347, 0.7022], ["O", 0.9806, 0.9271, 0.8487], ["O", 0.843, 0.6669, 0.9603], ["O", 0.544, 0.5029, 0.8475], ["N", 0.3573, 0.1931, 0.78], ["Hf", 0.511, 0.8618, 0.7658], ["N", 0.0019, 0.5019, 0.9569], ["O", 0.148, 0.835, 0.9602], ["Hf", 0.3301, 0.4918, 0.7493], ["O", 0.1301, 0.7078, 0.845], ["N", 0.851, 0.0236, 0.9023], ["Hf", 0.9934, 0.824, 0.6993], ["O", 0.492, 0.5119, 0.7796], ["N", 0.3328, 0.1693, 0.6756], ["N", 0.2887, 0.2923, 0.8377], ["Hf", 0.3502, 0.3307, 0.9305], ["O", 0.6181, 0.1065, 0.7766], ["Hf", 0.5245, 0.6601, 0.9301], ["N", 0.1757, 0.3387, 0.9555], ["O", 0.355, 0.8375, 0.7309], ["Hf", 0.8268, 0.9862, 0.6973], ["N", 0.686, 0.3979, 0.797], ["Zr", 0.8809, 0.9127, 0.8082], ["Zr", 0.0425, 0.3103, 0.813], ["Hf", 0.3525, 0.4816, 0.8589], ["O", 0.3244, 0.1737, 0.9598], ["O", 0.495, 0.3166, 0.9005], ["O", 0.9662, 0.1079, 0.7881], ["Hf", 0.6581, 0.9887, 0.9321], ["O", 0.0457, 0.5892, 0.7889], ["N", 0.9925, 0.3396, 0.9051], ["Hf", 0.6638, 0.4812, 0.8788], ["O", 0.4974, 0.4959, 0.9574], ["N", 0.173, 0.1672, 0.9065], ["O", 0.2632, 0.8442, 0.7863], ["Hf", 0.8578, 0.1892, 0.8745], ["N", 0.166, 0.8482, 0.6769], ["O", 0.4918, 0.495, 0.673], ["N", 0.9893, 0.9907, 0.6751], ["N", 0.8344, 0.1625, 0.6755], ["Hf", 0.0136, 0.1735, 0.932], ["O", 0.355, 0.6533, 0.9559], ["Hf", 0.8688, 0.5767, 0.8055], ["O", 0.6765, 0.1548, 0.9043], ["Zr", 0.3249, 0.9927, 0.7002], ["O", 0.7141, 0.9092, 0.7795], ["O", 0.5628, 0.8266, 0.9015], ["O", 0.3159, 0.6484, 0.7759], ["O", 0.1907, 0.3473, 0.7796], ["O", 0.333, 0.0215, 0.9092], ["Hf", 0.1639, 0.1722, 0.6941], ["O", 0.0973, 0.9838, 0.7945], ["Hf", 0.4695, 0.3591, 0.8075], ["O", 0.8329, 0.1613, 0.957], ["Hf", 0.1738, 0.0035, 0.935], ["N", 0.4846, 0.979, 0.6764], ["O", 0.1366, 0.3209, 0.6734], ["Hf", 0.8181, 0.1194, 0.7587], ["N", 0.3532, 0.4989, 0.9049], ["Zr", 0.8486, 0.8501, 0.885], ["O", 0.527, 0.9948, 0.9592], ["O", 0.9939, 0.6682, 0.729], ["Hf", 0.7015, 0.2341, 0.8191], ["Hf", 0.4881, 0.3545, 0.6985], ["O", 0.5057, 0.1733, 0.7232], ["O", 0.2518, 0.0169, 0.8524], ["Hf", 0.6473, 0.2955, 0.753], ["Hf", 0.8259, 0.5041, 0.6989], ["O", 0.0192, 0.0243, 0.9592], ["O", 0.1817, 0.4871, 0.8359], ["N", 0.981, 0.1562, 0.7274], ["N", 0.8073, 0.3024, 0.7283], ["Zr", 0.2136, 0.8416, 0.8822], ["O", 0.9955, 0.1692, 0.8472], ["N", 0.6587, 0.3406, 0.675], ["O", 0.6782, 0.3269, 0.9615], ["N", 0.8478, 0.6641, 0.675], ["Hf", 0.1496, 0.1237, 0.8609], ["Hf", 0.1639, 0.1553, 0.7622], ["O", 0.4789, 0.8569, 0.8112], ["O", 0.852, 0.5887, 0.8503], ["O", 0.6563, 0.8396, 0.6733], ["O", 0.8169, 0.7157, 0.7891], ["Zr", 0.6588, 0.1645, 0.6911], ["Hf", 0.1582, 0.6745, 0.7497], ["N", 0.6611, 0.4799, 0.7316], ["O", 0.8704, 0.2758, 0.7889], ["N", 0.5114, 0.6951, 0.7361]]}, "structure_after_r2scan": {"lattice_angstrom": [[9.567, 5.524, 0.0], [-9.567, 5.524, 0.0], [0.0, 0.0, 44.404]], "sites_fractional": [["Ga", 0.9962, 0.4988, 0.6322], ["Ga", 0.1645, 0.8338, 0.6341], ["Ga", 0.9978, 0.9968, 0.6316], ["Ga", 0.1637, 0.3345, 0.6305], ["Ga", 0.3293, 0.6634, 0.6314], ["Ga", 0.3344, 0.1668, 0.6322], ["Ga", 0.4987, 0.5011, 0.6314], ["Ga", 0.6641, 0.8324, 0.6304], ["Ga", 0.4941, 0.9949, 0.6324], ["Ga", 0.6646, 0.3366, 0.6317], ["Ga", 0.8338, 0.6675, 0.6326], ["Ga", 0.8339, 0.1665, 0.6322], ["N", 0.163, 0.6659, 0.6186], ["N", 0.3313, 0.9991, 0.6175], ["N", 0.1655, 0.1669, 0.6179], ["N", 0.3308, 0.4987, 0.6171], ["N", 0.4968, 0.8311, 0.617], ["N", 0.4981, 0.3339, 0.6168], ["N", 0.6667, 0.6673, 0.6176], ["N", 0.8319, 0.9995, 0.6172], ["N", 0.6639, 0.1653, 0.6185], ["N", 0.8325, 0.5002, 0.6171], ["N", 0.9999, 0.8332, 0.617], ["N", 0.9975, 0.334, 0.6171], ["Ga", 0.1658, 0.667, 0.5741], ["Ga", 0.3328, 0.9997, 0.5738], ["Ga", 0.1668, 0.1664, 0.5737], ["Ga", 0.3333, 0.4999, 0.5733], ["Ga", 0.4996, 0.8334, 0.5733], ["Ga", 0.4997, 0.3331, 0.5734], ["Ga", 0.6673, 0.6667, 0.5735], ["Ga", 0.8335, 0.0002, 0.5734], ["Ga", 0.666, 0.1664, 0.5741], ["Ga", 0.8334, 0.5002, 0.5735], ["Ga", 0.0003, 0.8332, 0.5736], ["Ga", 0.9994, 0.3336, 0.5733], ["N", 0.0, 0.5, 0.559], ["N", 0.1667, 0.8333, 0.559], ["N", 0.0, 0.0, 0.559], ["N", 0.1667, 0.3333, 0.559], ["N", 0.3333, 0.6667, 0.559], ["N", 0.3333, 0.1667, 0.559], ["N", 0.5, 0.5, 0.559], ["N", 0.6667, 0.8333, 0.559], ["N", 0.5, 0.0, 0.559], ["N", 0.6667, 0.3333, 0.559], ["N", 0.8333, 0.6667, 0.559], ["N", 0.8333, 0.1667, 0.559], ["Ga", 0.0, 0.5, 0.5149], ["Ga", 0.1667, 0.8333, 0.5149], ["Ga", 0.0, 0.0, 0.5149], ["Ga", 0.1667, 0.3333, 0.5149], ["Ga", 0.3333, 0.6667, 0.5149], ["Ga", 0.3333, 0.1667, 0.5149], ["Ga", 0.5, 0.5, 0.5149], ["Ga", 0.6667, 0.8333, 0.5149], ["Ga", 0.5, 0.0, 0.5149], ["Ga", 0.6667, 0.3333, 0.5149], ["Ga", 0.8333, 0.6667, 0.5149], ["Ga", 0.8333, 0.1667, 0.5149], ["N", 0.1667, 0.6667, 0.5005], ["N", 0.3333, 1.0, 0.5005], ["N", 0.1667, 0.1667, 0.5005], ["N", 0.3333, 0.5, 0.5005], ["N", 0.5, 0.8333, 0.5005], ["N", 0.5, 0.3333, 0.5005], ["N", 0.6667, 0.6667, 0.5005], ["N", 0.8333, 1.0, 0.5005], ["N", 0.6667, 0.1667, 0.5005], ["N", 0.8333, 0.5, 0.5005], ["N", 0.0, 0.8333, 0.5005], ["N", 1.0, 0.3333, 0.5005], ["Ga", 0.1667, 0.6667, 0.4564], ["Ga", 0.3333, 1.0, 0.4564], ["Ga", 0.1667, 0.1667, 0.4564], ["Ga", 0.3333, 0.5, 0.4564], ["Ga", 0.5, 0.8333, 0.4564], ["Ga", 0.5, 0.3333, 0.4564], ["Ga", 0.6667, 0.6667, 0.4564], ["Ga", 0.8333, 1.0, 0.4564], ["Ga", 0.6667, 0.1667, 0.4564], ["Ga", 0.8333, 0.5, 0.4564], ["Ga", 0.0, 0.8333, 0.4564], ["Ga", 1.0, 0.3333, 0.4564], ["N", 0.0, 0.5, 0.442], ["N", 0.1667, 0.8333, 0.442], ["N", 0.0, 0.0, 0.442], ["N", 0.1667, 0.3333, 0.442], ["N", 0.3333, 0.6667, 0.442], ["N", 0.3333, 0.1667, 0.442], ["N", 0.5, 0.5, 0.442], ["N", 0.6667, 0.8333, 0.442], ["N", 0.5, 0.0, 0.442], ["N", 0.6667, 0.3333, 0.442], ["N", 0.8333, 0.6667, 0.442], ["N", 0.8333, 0.1667, 0.442], ["Ga", 0.0, 0.5, 0.3979], ["Ga", 0.1667, 0.8333, 0.3979], ["Ga", 0.0, 0.0, 0.3979], ["Ga", 0.1667, 0.3333, 0.3979], ["Ga", 0.3333, 0.6667, 0.3979], ["Ga", 0.3333, 0.1667, 0.3979], ["Ga", 0.5, 0.5, 0.3979], ["Ga", 0.6667, 0.8333, 0.3979], ["Ga", 0.5, 0.0, 0.3979], ["Ga", 0.6667, 0.3333, 0.3979], ["Ga", 0.8333, 0.6667, 0.3979], ["Ga", 0.8333, 0.1667, 0.3979], ["N", 0.1667, 0.6667, 0.3835], ["N", 0.3333, 1.0, 0.3835], ["N", 0.1667, 0.1667, 0.3835], ["N", 0.3333, 0.5, 0.3835], ["N", 0.5, 0.8333, 0.3835], ["N", 0.5, 0.3333, 0.3835], ["N", 0.6667, 0.6667, 0.3835], ["N", 0.8333, 1.0, 0.3835], ["N", 0.6667, 0.1667, 0.3835], ["N", 0.8333, 0.5, 0.3835], ["N", 0.0, 0.8333, 0.3835], ["N", 1.0, 0.3333, 0.3835], ["H", 0.3333, 1.0, 0.3605], ["H", 0.1667, 0.1667, 0.3605], ["H", 0.3333, 0.5, 0.3605], ["H", 0.5, 0.8333, 0.3605], ["H", 0.6667, 0.6667, 0.3605], ["H", 0.6667, 0.1667, 0.3605], ["H", 0.8333, 0.5, 0.3605], ["H", 0.0, 0.8333, 0.3605], ["H", 1.0, 0.3333, 0.3605], ["Ga", 0.0009, 0.5005, 0.9995], ["Ga", 0.1674, 0.8329, 0.0019], ["Ga", 0.003, 0.0018, 0.001], ["Ga", 0.1704, 0.335, 0.9981], ["Ga", 0.3394, 0.6675, 0.9984], ["Ga", 0.3354, 0.1691, 0.0015], ["Ga", 0.5023, 0.5, 0.9999], ["Ga", 0.6673, 0.8327, 0.0001], ["Ga", 0.5028, 0.0005, 0.9996], ["Ga", 0.6687, 0.3345, 0.0015], ["Ga", 0.8341, 0.6664, 0.0007], ["Ga", 0.8339, 0.1672, 0.001], ["N", 0.1716, 0.6669, 0.0137], ["N", 0.3361, 0.0011, 0.0141], ["N", 0.1685, 0.1691, 0.015], ["N", 0.3359, 0.5006, 0.014], ["N", 0.5013, 0.8329, 0.0144], ["N", 0.5021, 0.3351, 0.0147], ["N", 0.6672, 0.667, 0.0142], ["N", 0.8341, 0.9998, 0.0139], ["N", 0.6682, 0.1663, 0.0151], ["N", 0.8361, 0.5013, 0.0154], ["N", 0.001, 0.835, 0.0152], ["N", 0.0022, 0.3332, 0.0139], ["Ga", 0.1677, 0.6662, 0.0581], ["Ga", 0.3342, 0.0003, 0.0584], ["Ga", 0.1668, 0.1677, 0.0585], ["Ga", 0.3333, 0.5, 0.0579], ["Ga", 0.4996, 0.8328, 0.0582], ["Ga", 0.5004, 0.3341, 0.0587], ["Ga", 0.6666, 0.6666, 0.0583], ["Ga", 0.8333, 0.9999, 0.0584], ["Ga", 0.6668, 0.1664, 0.0587], ["Ga", 0.8341, 0.5003, 0.0587], ["Ga", 0.9998, 0.8335, 0.0588], ["Ga", 0.0008, 0.3336, 0.058], ["N", 0.0, 0.5, 0.0729], ["N", 0.1667, 0.8333, 0.0729], ["N", 0.0, 0.0, 0.0729], ["N", 0.1667, 0.3333, 0.0729], ["N", 0.3333, 0.6667, 0.0729], ["N", 0.3333, 0.1667, 0.0729], ["N", 0.5, 0.5, 0.0729], ["N", 0.6667, 0.8333, 0.0729], ["N", 0.5, 0.0, 0.0729], ["N", 0.6667, 0.3333, 0.0729], ["N", 0.8333, 0.6667, 0.0729], ["N", 0.8333, 0.1667, 0.0729], ["Ga", 0.0, 0.5, 0.117], ["Ga", 0.1667, 0.8333, 0.117], ["Ga", 0.0, 0.0, 0.117], ["Ga", 0.1667, 0.3333, 0.117], ["Ga", 0.3333, 0.6667, 0.117], ["Ga", 0.3333, 0.1667, 0.117], ["Ga", 0.5, 0.5, 0.117], ["Ga", 0.6667, 0.8333, 0.117], ["Ga", 0.5, 0.0, 0.117], ["Ga", 0.6667, 0.3333, 0.117], ["Ga", 0.8333, 0.6667, 0.117], ["Ga", 0.8333, 0.1667, 0.117], ["N", 0.1667, 0.6667, 0.1314], ["N", 0.3333, 1.0, 0.1314], ["N", 0.1667, 0.1667, 0.1314], ["N", 0.3333, 0.5, 0.1314], ["N", 0.5, 0.8333, 0.1314], ["N", 0.5, 0.3333, 0.1314], ["N", 0.6667, 0.6667, 0.1314], ["N", 0.8333, 1.0, 0.1314], ["N", 0.6667, 0.1667, 0.1314], ["N", 0.8333, 0.5, 0.1314], ["N", 0.0, 0.8333, 0.1314], ["N", 1.0, 0.3333, 0.1314], ["Ga", 0.1667, 0.6667, 0.1755], ["Ga", 0.3333, 1.0, 0.1755], ["Ga", 0.1667, 0.1667, 0.1755], ["Ga", 0.3333, 0.5, 0.1755], ["Ga", 0.5, 0.8333, 0.1755], ["Ga", 0.5, 0.3333, 0.1755], ["Ga", 0.6667, 0.6667, 0.1755], ["Ga", 0.8333, 1.0, 0.1755], ["Ga", 0.6667, 0.1667, 0.1755], ["Ga", 0.8333, 0.5, 0.1755], ["Ga", 0.0, 0.8333, 0.1755], ["Ga", 1.0, 0.3333, 0.1755], ["N", 0.0, 0.5, 0.1899], ["N", 0.1667, 0.8333, 0.1899], ["N", 0.0, 0.0, 0.1899], ["N", 0.1667, 0.3333, 0.1899], ["N", 0.3333, 0.6667, 0.1899], ["N", 0.3333, 0.1667, 0.1899], ["N", 0.5, 0.5, 0.1899], ["N", 0.6667, 0.8333, 0.1899], ["N", 0.5, 0.0, 0.1899], ["N", 0.6667, 0.3333, 0.1899], ["N", 0.8333, 0.6667, 0.1899], ["N", 0.8333, 0.1667, 0.1899], ["Ga", 0.0, 0.5, 0.234], ["Ga", 0.1667, 0.8333, 0.234], ["Ga", 0.0, 0.0, 0.234], ["Ga", 0.1667, 0.3333, 0.234], ["Ga", 0.3333, 0.6667, 0.234], ["Ga", 0.3333, 0.1667, 0.234], ["Ga", 0.5, 0.5, 0.234], ["Ga", 0.6667, 0.8333, 0.234], ["Ga", 0.5, 0.0, 0.234], ["Ga", 0.6667, 0.3333, 0.234], ["Ga", 0.8333, 0.6667, 0.234], ["Ga", 0.8333, 0.1667, 0.234], ["N", 0.1667, 0.6667, 0.2484], ["N", 0.3333, 1.0, 0.2484], ["N", 0.1667, 0.1667, 0.2484], ["N", 0.3333, 0.5, 0.2484], ["N", 0.5, 0.8333, 0.2484], ["N", 0.5, 0.3333, 0.2484], ["N", 0.6667, 0.6667, 0.2484], ["N", 0.8333, 1.0, 0.2484], ["N", 0.6667, 0.1667, 0.2484], ["N", 0.8333, 0.5, 0.2484], ["N", 0.0, 0.8333, 0.2484], ["N", 1.0, 0.3333, 0.2484], ["H", 0.3333, 1.0, 0.2713], ["H", 0.1667, 0.1667, 0.2713], ["H", 0.3333, 0.5, 0.2713], ["H", 0.5, 0.8333, 0.2713], ["H", 0.6667, 0.6667, 0.2713], ["H", 0.6667, 0.1667, 0.2713], ["H", 0.8333, 0.5, 0.2713], ["H", 0.0, 0.8333, 0.2713], ["H", 1.0, 0.3333, 0.2713], ["O", 0.161, 0.0221, 0.7267], ["N", 0.0355, 0.8448, 0.9047], ["Hf", 0.4822, 0.7987, 0.6968], ["O", 0.6887, 0.6593, 0.9019], ["Hf", 0.9878, 0.6745, 0.9351], ["O", 0.6643, 0.9952, 0.7265], ["O", 0.4225, 0.9266, 0.8682], ["Hf", 0.9986, 0.5216, 0.8699], ["O", 0.9775, 0.475, 0.6749], ["O", 0.7337, 0.8451, 0.8454], ["Zr", 0.178, 0.515, 0.9307], ["N", 0.1463, 0.6535, 0.9033], ["O", 0.685, 0.0781, 0.8461], ["O", 0.4868, 0.1622, 0.8281], ["Hf", 0.4923, 0.1376, 0.8766], ["O", 0.8483, 0.5005, 0.9051], ["O", 0.1585, 0.5097, 0.7305], ["O", 0.8287, 0.8288, 0.7263], ["N", 0.307, 0.3213, 0.7265], ["Hf", 0.6776, 0.6655, 0.7502], ["Hf", 0.296, 0.023, 0.8057], ["O", 0.4155, 0.6744, 0.8453], ["N", 0.9026, 0.349, 0.843], ["Zr", 0.8219, 0.3394, 0.9351], ["Hf", 0.273, 0.6949, 0.817], ["O", 0.666, 0.3141, 0.8615], ["Hf", 0.5655, 0.869, 0.8539], ["O", 0.6599, 0.8301, 0.9577], ["O", 0.3396, 0.6625, 0.6726], ["Hf", 0.0035, 0.3408, 0.7027], ["O", 0.9841, 0.923, 0.8491], ["O", 0.8423, 0.6666, 0.96], ["O", 0.5444, 0.4992, 0.8477], ["N", 0.3611, 0.1962, 0.7796], ["Hf", 0.5155, 0.868, 0.7665], ["N", 0.0038, 0.5028, 0.9566], ["O", 0.1489, 0.8345, 0.9601], ["Hf", 0.3342, 0.4956, 0.7498], ["O", 0.1309, 0.7108, 0.8446], ["N", 0.853, 0.0244, 0.9025], ["Hf", 0.9974, 0.8276, 0.6995], ["O", 0.4969, 0.5121, 0.7793], ["N", 0.337, 0.1739, 0.6756], ["N", 0.2803, 0.2946, 0.8371], ["Hf", 0.3534, 0.3319, 0.9306], ["O", 0.6246, 0.1137, 0.7764], ["Hf", 0.5275, 0.6617, 0.9301], ["N", 0.1789, 0.3404, 0.9551], ["O", 0.359, 0.8418, 0.7309], ["Hf", 0.8296, 0.9883, 0.6976], ["N", 0.6935, 0.4053, 0.7969], ["Zr", 0.8859, 0.9199, 0.8092], ["Zr", 0.0479, 0.3117, 0.8142], ["Hf", 0.3544, 0.4823, 0.8594], ["O", 0.3278, 0.1752, 0.9598], ["O", 0.4944, 0.317, 0.8996], ["O", 0.9721, 0.1115, 0.7873], ["Hf", 0.6579, 0.9897, 0.9326], ["O", 0.0478, 0.5925, 0.7888], ["N", 0.996, 0.3409, 0.9045], ["Hf", 0.6677, 0.4818, 0.8789], ["O", 0.5013, 0.4983, 0.9573], ["N", 0.1761, 0.1695, 0.9067], ["O", 0.2641, 0.8476, 0.7856], ["Hf", 0.8569, 0.1867, 0.8744], ["N", 0.1716, 0.8569, 0.6763], ["O", 0.4972, 0.4966, 0.6723], ["N", 0.9916, 0.9937, 0.6749], ["N", 0.8373, 0.1649, 0.6754], ["Hf", 0.016, 0.1741, 0.9322], ["O", 0.3567, 0.6554, 0.956], ["Hf", 0.8742, 0.5847, 0.8061], ["O", 0.6793, 0.1548, 0.9044], ["Zr", 0.3291, 0.9964, 0.7006], ["O", 0.7175, 0.9154, 0.7798], ["O", 0.5624, 0.8289, 0.9016], ["O", 0.3189, 0.6529, 0.7763], ["O", 0.1927, 0.3519, 0.7794], ["O", 0.3345, 0.0225, 0.909], ["Hf", 0.1673, 0.1752, 0.694], ["O", 0.1029, 0.9896, 0.7954], ["Hf", 0.4723, 0.3596, 0.808], ["O", 0.8342, 0.162, 0.957], ["Hf", 0.1773, 0.0039, 0.9352], ["N", 0.4879, 0.9843, 0.6761], ["O", 0.1399, 0.3234, 0.673], ["Hf", 0.8232, 0.1238, 0.7591], ["N", 0.3576, 0.5022, 0.9052], ["Zr", 0.8507, 0.8509, 0.8854], ["O", 0.5254, 0.9956, 0.9592], ["O", 0.9993, 0.6716, 0.7283], ["Hf", 0.7065, 0.2391, 0.8191], ["Hf", 0.4924, 0.3592, 0.6987], ["O", 0.5106, 0.179, 0.7231], ["O", 0.2573, 0.0237, 0.8525], ["Hf", 0.6527, 0.3025, 0.753], ["Hf", 0.8308, 0.508, 0.6984], ["O", 0.0208, 0.0244, 0.959], ["O", 0.1778, 0.4916, 0.8388], ["N", 0.9834, 0.1594, 0.727], ["N", 0.813, 0.3093, 0.728], ["Zr", 0.2141, 0.8427, 0.8819], ["O", 0.9884, 0.1581, 0.8462], ["N", 0.6637, 0.343, 0.6748], ["O", 0.6797, 0.3283, 0.9608], ["N", 0.8547, 0.6686, 0.6744], ["Hf", 0.1498, 0.1237, 0.8612], ["Hf", 0.1669, 0.1593, 0.7625], ["O", 0.4786, 0.8658, 0.8114], ["O", 0.8542, 0.5869, 0.8507], ["O", 0.6581, 0.8448, 0.673], ["O", 0.8224, 0.7233, 0.7896], ["Zr", 0.6637, 0.167, 0.6919], ["Hf", 0.1619, 0.6781, 0.7501], ["N", 0.6667, 0.4852, 0.7311], ["O", 0.8783, 0.2795, 0.7893], ["N", 0.5165, 0.6996, 0.7364]]}, "definitions": "The barrier for holes is the channel's valence edge less the insulator's, and that for electrons is the insulator's conduction edge less the channel's. By our own rule, the glass's valence edge passes over one filled level for every 20 anions, which in oxides usually puts it 0.2 to 0.7 eV under the highest, and with nitrogen can put it further. Its conduction edge passes over up to as many empty levels that are spread over fewer than ten atoms.", "run_times": ["r²SCAN and HSE06 on the channel's crystal (4 atoms): 11 s on 16 vCPUs (Intel Xeon).", "melt, quench and vibrations of the glass with PET-MAD, 6 runs (96 atoms): 1,686 to 1,730 s each on 4 vCPUs (AMD EPYC).", "r²SCAN relaxation of the glass in the DFT code, 6 runs (96 atoms): 181 to 949 s each on 16 vCPUs (AMD EPYC, Intel Xeon).", "levels of the glass in the DFT code, once with HSE06 and twice with dielectric-dependent PBE0, 6 runs (96 atoms): 407 to 654 s each on 16 vCPUs (AMD EPYC, Intel Xeon).", "melt and quench of the insulator on the channel with PET-MAD, 10 runs (285 atoms): 857 to 1,638 s each on 16 vCPUs (AMD EPYC, Intel Xeon).", "r²SCAN relaxation of the stack in the DFT code, 10 runs (375 atoms): 457 to 1,540 s each on 16 vCPUs (Intel Xeon)."]}